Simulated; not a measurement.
{"formula": "In7AlSb8", "space_group": "F-43m", "property": "surface energy and band edges", "of": {"face": "(3 1 1)", "terminations": ["2 Sb (out of 3 Sb), with Sb at 0.11 Å beneath it as cut", "Sb (out of 3 Sb), with In3Al at 1.41 Å beneath it as cut"]}, "method": {"name": "r²SCAN+rVV10 on a slab", "program": "dft"}, "notes": ["The cut shares one plane's atoms unevenly between the two sides, and a face that ends in a whole plane can have very different values.", "The cut breaks 7.9 In–Sb (2.80 to 2.83 Å) and 0.7 Al–Sb (2.71 Å) bonds per nm², for the two new faces together.", "The slab's two sides differ, so its energy and stress are their means, and any pair of numbers is in the order of the terminations.", "The slab is bare and stoichiometric. A learned potential (PET-OMat) chose its cut.", "The values leave out spin–orbit coupling.", "The remaining notes are on the crystal's structure and ground state.", "The ground state's two gaps alone don't show whether spin–orbit coupling has inverted the bands.", "With spin–orbit coupling a gap in r²SCAN+rVV10 is usually too narrow, unless the bands are inverted, so it needn't be nearer the real one than the gap without."], "caution": "Some of these results are doubtful; see the notes after them.", "structure": {"cell": {"a": 12.947}, "sites": [["In", "4a", 0, 0, 0], ["In", "24g", 0.0008, 0.25, 0.25], ["Al", "4b", 0.5, 0.5, 0.5], ["Sb", "16e", 0.3792, 0.3792, 0.3792], ["Sb", "16e", 0.875, 0.875, 0.875]], "relaxed_in": "r²SCAN+rVV10", "starting_structure": "an ordered model of a disordered alloy, made by putting other elements into a structure from the Materials Project or the Crystallography Open Database and relaxing it with the learned potential PET-OMat", "slab": {"atoms": 80, "thickness_A": 19.5, "surface_cell": {"a": 9.15, "b": 15.86, "gamma": 106.8}}}, "values": {"mean_surface_energy_J_per_m2": null, "ionisation_energy_eV": null, "electron_affinity_eV": null}, "ground_state": {"method": "r²SCAN+rVV10", "program": "dft", "energy_above_hull_meV_per_atom": 5, "magnetic_order": "none"}, "notes_on_the_results": {"notes": ["As cut, the slab has an electric field inside, from a polar cut or from charge that passes between its sides, and it wasn't relaxed. Another termination of this face needn't have one. Such a field tilts a slab's levels, and makes its energy depend on its thickness. So its figures are unreliable, and none is given as a value.", "The remaining notes are on the crystal's structure and ground state.", "In r²SCAN+rVV10, a gap as narrow as this crystal's is often half the real one, or less."], "on_the_method": {"known_error": "None applies, since it gives no value."}}, "run_times": {"this_property": ["The learned potential PET-OMat, first guess at the structure, which DFT may not use (16 atoms): 7 s on 4 vCPUs (Intel Xeon).", "The learned potential PET-OMat, screening and relaxations of candidate slabs, 4 runs (at most 128 atoms): from 96 s (1 face) to 4.3 min (7 faces) on 16 vCPUs, summing to 9.2 min.", "r²SCAN+rVV10 single point, 19 runs: from 24 s (48 atoms, 4 k-points, cell with vacuum) to 9.6 min (96 atoms, 24 k-points, cell with vacuum) on 16 vCPUs, summing to 51 min.", "r²SCAN+rVV10 single point, 5 runs: from 34 s (32 atoms, 4 k-points, cell with vacuum) to 66 s (16 atoms, 96 k-points) on 4 vCPUs (AMD EPYC), summing to 4.4 min.", "r²SCAN+rVV10 relaxation in a fixed cell, 4 runs (cell with vacuum): from 21 s (32 atoms, 9 k-points, 4 steps) to 2.7 min (80 atoms, 6 k-points, 6 steps) on 16 vCPUs (AMD EPYC), summing to 4.8 min.", "r²SCAN+rVV10 single point with band energies, 2 runs (cell with vacuum): 58 s (48 atoms, 16 k-points, bands at 8 k-points) and 3.9 min (80 atoms, 12 k-points, bands at 12 k-points) on 16 vCPUs (AMD EPYC).", "r²SCAN+rVV10 single point with band energies, 2 runs (16 atoms, bands at 1 k-point): 13 s (3×3×3 k-mesh) and 19 s (4×4×4 k-mesh) on 4 vCPUs (AMD EPYC).", "HSE06 single point (16 atoms, 3×3×3 k-mesh): 22 s on 16 vCPUs (Intel Xeon).", "HSE06 single point (48 atoms, 4 k-points, cell with vacuum): 37 min on 32 vCPUs (AMD EPYC).", "HSE06 single point (32 atoms, 4 k-points, cell with vacuum): 13 min on 16 vCPUs (AMD EPYC).", "Together these used 42 vCPU-hours.", "These runs were for 6 cuts of its faces together."]}}